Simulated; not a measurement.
{"series": "Knocking Si, kicked with any ligands of its own, off a rearranged form of amorphous SiO₂ with OH, along the normal, after a modification (OH replaced by Cl)", "what_changes": "the coverage, and with it the site", "about": "These values are gathered from the members' own records, and the series may have further members that aren't given here. A pair of members is compared in the methods that have both. The methods disagree on it if two put it in opposite orders, each by more than any stated margin, and it's otherwise too close to tell if one is within that margin. Signs are counted likewise. A percentage is null where the mean size is within the margin. Agreement between methods doesn't show that they're right.", "quantities": [{"quantity": "the least kick that takes it off, in eV", "methods_and_checks": ["Molecular dynamics in r²SCAN in VASP, on few k-points, with each threshold found to within 3%. Where surfaces are compared, each has one site, chosen for its few bonds to the host, and beside a foreign atom if any is. It needn't be the easiest site. A group's atoms all get the same velocity, and the threshold for a recoil of just one of them could be quite different. A sample was searched again in other functionals. Three thresholds in r²SCAN were checked against electron-beam damage. A threshold's largest part is the energy to free an atom, which was checked by 24 elements' cohesive energies, without zero-point or spin–orbit terms. In r²SCAN those are a mean of 0.36 eV (6%) off, and the differences between elements 0.51 eV (25%), of which 94% have the right sign. The three thresholds meet the marks that were set beforehand, and those differences miss theirs, of 20%. Neither check has a surface of this sort, so it's unchecked."], "members": [{"member": "none: Si(OH) from atom 64, with 3 bonds to O", "note": "After a weaker kick it comes back while moving fast sideways, and might then bounce off.", "r²SCAN": 25.0}, {"member": "1 in the cell, or 0.7 per nm²: SiCl from atom 63, with 3 bonds to O", "note": "SiO leaves. A weaker kick tears the group apart, so this doesn't show how strongly its leading atom is held. Its own record lists doubts.", "r²SCAN": 39.5}]}, {"quantity": "the frozen removal energy, in eV", "methods_and_checks": ["In VASP, on few k-points. The energy to take the kicked atoms far away with every atom frozen, theirs and the slab's, as single points on the r²SCAN structure. The slab and the free atoms are each neutral, and each the lowest that a few starting spins led to. The other methods start from r²SCAN's electronic states, and only rVV10 has long-range dispersion. Nothing relaxes, so it's more than a desorption energy. It can't be measured."], "members": [{"member": "none: Si(OH) from atom 64, with 3 bonds to O", "r²SCAN": 15.64, "r²SCAN+rVV10": 15.79, "PBEsol": 15.79, "RPBE": 14.26, "HSE06": 15.56}, {"member": "1 in the cell, or 0.7 per nm²: SiCl from atom 63, with 3 bonds to O", "note": "Its own record lists doubts.", "r²SCAN": 15.54, "r²SCAN+rVV10": 15.73, "PBEsol": 15.7, "RPBE": 14.15, "HSE06": 15.41}], "agreement": {"margin": 0.1, "all methods": {"on_each_member's_sign": {"agree": 2, "disagree": 0}, "on_each_pair's_order": {"agree": 0, "disagree": 0, "too_close_to_tell": 1}}, "r²SCAN+rVV10 against r²SCAN": {"on_each_member's_sign": {"agree": 2, "disagree": 0}, "on_each_pair's_order": {"agree": 0, "disagree": 0, "too_close_to_tell": 1}, "mean_difference": 0.17, "mean_absolute_difference_as_percent_of_the_mean_size": 1.1, "mean_absolute_difference_in_changes_between_members_as_percent_of_their_mean_size": 40.0}, "PBEsol against r²SCAN": {"on_each_member's_sign": {"agree": 2, "disagree": 0}, "on_each_pair's_order": {"agree": 0, "disagree": 0, "too_close_to_tell": 1}, "mean_difference": 0.155, "mean_absolute_difference_as_percent_of_the_mean_size": 1.0, "mean_absolute_difference_in_changes_between_members_as_percent_of_their_mean_size": 10.0}, "RPBE against r²SCAN": {"on_each_member's_sign": {"agree": 2, "disagree": 0}, "on_each_pair's_order": {"agree": 0, "disagree": 0, "too_close_to_tell": 1}, "mean_difference": -1.38, "mean_absolute_difference_as_percent_of_the_mean_size": 8.9, "mean_absolute_difference_in_changes_between_members_as_percent_of_their_mean_size": 10.0}, "HSE06 against r²SCAN": {"on_each_member's_sign": {"agree": 2, "disagree": 0}, "on_each_pair's_order": {"agree": 0, "disagree": 0, "too_close_to_tell": 1}, "mean_difference": -0.105, "mean_absolute_difference_as_percent_of_the_mean_size": 0.7, "mean_absolute_difference_in_changes_between_members_as_percent_of_their_mean_size": 50.0}}}]}